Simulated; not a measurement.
{"formula": "BiMg2CrO6", "space_group": "Cmcm", "property": "refractive index and optical absorption", "method": {"name": "r²SCAN+U by independent particles, moved to HSE06's gap, without excitons, local fields, phonons or spin–orbit coupling", "program": "dft", "known_error": "We have no test on magnets, and in our tests on 54 other crystals with direct gaps over 1.2 eV, it missed the refractive index measured below the gap by 3% on average."}, "notes": ["HSE06 can hold up moments and open a false gap in a compound that is really a metal, as many with one d electron or a mixed valence are.", "The onsets share the error of HSE06's gap. In our tests on 44 magnetic insulators of 3d metals, HSE06 missed the measured gap, mostly an edge of absorption, by 0.7 eV on average, and was usually too wide.", "The remaining notes are on the crystal's structure and ground state.", "r²SCAN+U can choose the wrong magnetic order, or give one to a crystal that really has none."], "caution": "Some of these results are doubtful; see the notes after them.", "structure": {"cell": {"a": 7.923, "b": 12.336, "c": 5.4}, "sites": [["Bi", "4c", 0, 0.0928, 0.25], ["Mg", "8g", 0.1936, 0.4112, 0.25], ["Cr", "4c", 0, 0.6974, 0.25], ["O", "8e", 0.1687, 0, 0], ["O", "8f", 0, 0.3843, 0.0073], ["O", "8g", 0.1695, 0.7781, 0.25]], "relaxed_in": "r²SCAN+U (U = 1 eV on Cr)", "starting_structure": "a calculated one from the Open Quantum Materials Database"}, "values": {"refractive_index_at_long_wavelengths": 1.98, "electronic_permittivity": 3.94, "refractive_index_at_589_nm": 2.09, "refractive_index_at_589_nm_by_polarisation": {"along a": 2.11, "along b": 1.99, "along c": 2.17}, "birefringence_at_long_wavelengths": 0.08, "birefringence_at_589_nm": 0.184, "abbe_number": null, "onset_of_direct_absorption_at_1_per_μm_eV": 2.12, "onset_above_band_gap_eV": 0.25, "onset_of_direct_absorption_at_10_per_μm_eV": 4.18, "direct_absorption_at_589_nm_per_μm": 0.9, "efficiency_of_an_ideal_solar_cell_0.5_μm_thick_by_direct_absorption_percent": 12.5}, "ground_state": {"method": "r²SCAN+U", "program": "dft", "energy_above_hull_meV_per_atom": 58, "magnetic_order": "ferromagnetic", "kind_of_order_is_decided_in_this_method": false}, "notes_on_the_results": {"notes": ["Every transition is moved up by 1.69 eV, which makes the least direct gap 1.90 eV, as in HSE06. The band gap in HSE06 is 1.87 eV, and without phonons nothing is absorbed between the two.", "The transition across r²SCAN+U's least direct gap, at Γ, is forbidden or nearly so: its Kane energy 2|p|²/m is under 0.01 eV. No transition at that point up to 3.0 eV higher has a mean Kane energy of 1 eV.", "Some polarisation reaches 1 per μm at 2.06 eV, and each has done so by 2.69 eV. But they don't all reach it at once until 4.27 eV. By axis, it is first reached at 2.28 eV along a, 2.69 eV along b and 2.06 eV along c.", "Up to 9 eV, the mean ε₂, smoothed, has peaks of 0.34 at 2.6 eV, 1.5 at 4.9 eV, 6.7 at 7.8 eV and 6.1 at 8.4 eV.", "Light of 589 nm lies above the direct gap, so the index there is the real part of a complex one, which we haven't tested and which can change fast with the wavelength. The mean index rises by 0.0051 from 656 to 486 nm, for an Abbe number of 213.6, which doesn't count, since the crystal absorbs at or near those wavelengths.", "Sunlight (AM1.5G) offers 17.8 mA/cm² above the band gap of 1.87 eV, of which a film 500 nm thick on a mirror, with no reflection at its front, absorbs 8.7. With only the radiative loss of a perfect absorber with that gap, a film's efficiency would be 12.5%. That is as uncertain as the absorption near the edge.", "The shift exceeds the gap that it corrects, so the strength of the absorption near the edge is uncertain. Where that absorption is strong, the index is uncertain too, even at long wavelengths. In a magnet one shift for all transitions is crude, and those within an ion's own shell, which colour many such crystals, are missing. If p, d or f levels of Bi form a band edge, spin–orbit coupling mixes them, which can brighten a weak or forbidden transition, though not one that parity forbids, and can shrink the spread between polarisations.", "The remaining notes are on the crystal's structure and ground state.", "The magnetic order is undecided, since the lowest states are too close to rank with confidence.", "The gap depends on the order: in r²SCAN+U and on the same k-points, another state, with opposed spins and no net moment, has a gap that is 0.13 eV wider.", "In our tests on oxides of tetravalent or pentavalent Cr, so narrow a gap in r²SCAN with a U was typically a quarter of HSE06's. So it may be several times too narrow, though the only one that we could set against measurement was too wide."]}, "run_times": {"this_property": ["HSE06 single point with band energies (20 atoms, 36 k-points, bands at 4 k-points, spin-polarised): 94 s on 16 vCPUs (AMD EPYC).", "r²SCAN+U single point with independent-particle optics, 2 runs (20 atoms, 160 k-points, spin-polarised): 58 s (1 k-point for the optics, 34 empty bands) and 9.5 min (68 empty bands) on 16 vCPUs (AMD EPYC).", "Together these used 3.2 vCPU-hours."]}}